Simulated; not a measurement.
{"formula": "Ti5Cr7", "space_group": "P-3m1", "property": "relaxed structure and formation energy", "method": {"name": "r²SCAN", "program": "dft", "known_error": "On magnetic metals in our tests, it missed measured formation enthalpies by 0.08 eV per atom and volumes by 2% on average. Its competing phases and elements may have used any of our builds. Put on one zero, their energies agreed within 0.13 meV per atom in nine of ten, but about one magnetic run in fifty ended in another state."}, "notes": ["A learned potential took the relaxation's first steps, and DFT finished it. No distortion of lower symmetry was looked for, except any that an order of spins or orbitals brings, so the crystal may be unstable against one.", "The hull is built from a list of measured and predicted phases of these elements, in the same method. Most of those were relaxed by a learned potential and then loosely by DFT, which in a few left the potential's cell as it was.", "In our tests the cohesive energies of 22 transition metals missed by 0.4 eV per atom on average, and a compound carries its elements' errors in proportion.", "The states at the Fermi level are averaged over about 0.1 eV.", "A label such as Ti1 counts that element's sites, in the structure's order.", "The formation energy is relative to ω-Ti (lower in r²SCAN than its usual form) and antiferromagnetic bcc Cr.", "Our list of phases has no other structure of this formula, so none was compared.", "r²SCAN puts the magnetic metals Cr, Fe and Co too low in energy beside many of their compounds, so one that has been made can seem unstable, most of all where that element is among its competing phases. In our tests, the formation energies of CoSb, Co₂P, Zr₂Co, HfCo₂, FeGe, FeSi and Cr₃Si lay about 0.1 to 0.2 eV per atom above measured ones, but those of Pt's alloys with Cr or Fe (CrPt₃, FePt, FePt₃ and Fe₃Pt) lay about as far below.", "r²SCAN can give a metal moments that are too large, or that the real one lacks, and can choose the wrong order."], "caution": "Some of these results are doubtful; see the notes after them.", "structure": {"cell": {"a": 4.89, "c": 7.999}, "sites": [["Ti", "1a", 0, 0, 0], ["Ti", "2d", "1/3", "2/3", 0.065], ["Ti", "2d", "1/3", "2/3", 0.439], ["Cr", "1b", 0, 0, 0.5], ["Cr", "6i", 0.1718, 0.8282, 0.7411]], "relaxed_in": "r²SCAN", "before_relaxation": {"source": "a guess, made by putting other elements into another crystal's structure, and relaxing or resizing it with learned potentials", "space_group": "P-3m1", "cell": {"a": 4.857, "c": 8.042}, "sites": [["Ti", "1a", 0, 0, 0], ["Ti", "2d", "1/3", "2/3", 0.0678], ["Ti", "2d", "1/3", "2/3", 0.4401], ["Cr", "1b", 0, 0, 0.5], ["Cr", "6i", 0.171, 0.829, 0.7422]]}}, "values": {"formation_energy_eV_per_atom": 0.146, "energy_above_hull_meV_per_atom": 146, "cohesive_energy_eV_per_atom": 3.84, "band_gap_eV": 0.0, "states_at_fermi_level_per_eV_per_atom": 0.76, "unenhanced_sommerfeld_coefficient_mJ_per_K2_per_mol_of_atoms": 1.79, "density_g_per_cm3": 6.05, "volume_Å3_per_atom": 13.8, "magnetic_order": "antiferromagnetic", "kind_of_order_is_decided_in_this_method": true, "net_moment_μB_per_formula_unit": 0.0, "dimensions_of_bonding": 3, "is_polar": false, "nearest_neighbours_Å": {"Cr–Cr": 2.37, "Ti–Cr": 2.53, "Ti–Ti": 2.87}, "neighbours": {"Ti1": "6 Cr at 2.53 Å and 6 Ti at 2.87 Å [icosahedron]", "Ti2": "7 Ti (3 at 2.87, 1 at 2.99 and 3 at 3.01 Å) and 9 Cr (6 at 2.90 and 3 at 2.93 Å)", "Ti3": "12 Cr (3 at 2.78, 6 at 2.84 and 3 at 2.86 Å) and 4 Ti at 2.99 Å", "Cr1": "6 Cr at 2.42 Å and 6 Ti at 2.86 Å [icosahedron]", "Cr2": "5 Cr (2 at 2.37, 1 at 2.42 and 2 at 2.52 Å) and 7 Ti at 2.53 to 2.93 Å [icosahedron]"}, "lowest_mixture_of_other_formulas": [{"formula": "Cr", "share_of_atoms": 0.583}, {"formula": "Ti", "share_of_atoms": 0.417}], "energy_above_that_mixture_meV_per_atom": 146}, "notes_on_the_results": {"notes": ["The relaxed crystal is itself among the listed phases, one built by analogy with a form of Ti₅Mn₇.", "In its magnetic order, a distortion strains the crystal by up to 0.3%, which is averaged out in the structure that is given."]}, "run_times": {"relaxation_and_ground_state": ["The learned potential PET-OMat, first guess at the structure, which DFT may not use (12 atoms): 11 s on 4 vCPUs (AMD EPYC).", "r²SCAN single point, 9 runs (12 atoms): from 8 s (243 k-points, light settings) to 89 s (240 k-points, spin-polarised, light settings) on 4 vCPUs, summing to 3.8 min.", "r²SCAN single point, 13 runs (spin-polarised): from 13 s to 2.2 min (both of those: 24 atoms, 144 k-points, light settings) on 16 vCPUs, summing to 11 min.", "r²SCAN relaxation, 6 runs: from 8 s (12 atoms, 288 k-points, 6 steps) to 2.9 min (12 atoms, 243 k-points, spin-polarised, 18 steps) on 16 vCPUs, summing to 7.1 min.", "r²SCAN single point, 3 runs (12 atoms, spin-polarised): from 3.6 min (75 k-points) to 7.5 min (240 k-points, light settings) on 4 vCPUs, summing to 18 min.", "r²SCAN single point (24 atoms, 144 k-points, spin-polarised, light settings): 3.8 min on 16 vCPUs (Intel Xeon).", "r²SCAN single point with band energies (12 atoms, 576 k-points, bands at 369 k-points, spin-polarised): 62 s on 16 vCPUs (AMD EPYC).", "Together these used 7.7 vCPU-hours."]}}